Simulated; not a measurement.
{"formula": "Ba2ZrTiN4", "space_group": "P4mm", "property": "lattice thermal conductivity", "of": {"temperature_K": 300}, "method": {"name": "the phonons' Boltzmann equation with three-phonon, four-phonon and isotope scattering, and wave-like tunnelling between branches, on forces from r²SCAN", "program": "The DFT code, phono3py 4.13 and FourPhonon 1.3, with our own scripts for the force constants", "known_error": "In our test of r²SCAN near 300 K on 44 crystals that are bonded in three dimensions, it lay typically 13% above single crystals' measured values and 50% above polycrystals', and one in ten was off by a factor of 2."}, "notes": ["Zr and Ti are ordered here on sites with like surroundings, over which a real sample may mix them at random. The conductivity is the ordered model's. Scattering by disorder is left out, so the disordered alloy's may be several times lower, above all where it mixes unlike masses.", "The conductivity is a mean over directions, for the perfect lattice as it is at 0 K, whether or not that survives to this temperature.", "The force constants were fitted to the forces in 140 randomly displaced supercells, with Born charges found by perturbation theory with r²SCAN.", "The strongest bonds set the cubic forces' share, which says little of a loosely held atom.", "The carriers' medians are weighted by the heat that each mode carries, and that of the free path needn't be the product of the other two. These medians follow whichever modes still carry the heat, so more scattering can raise them.", "Branches are counted from the lowest at each wavevector.", "The phonons' mesh has 1,183 wavevectors, and a listed mode's share of the heat is that of all its equivalent wavevectors together. The modes nearest Γ also stand for the longer waves that the mesh misses, so their shares, and those of the lowest frequencies, depend on the mesh.", "Tunnelling between branches is in the conductivity, and is left out of the shares of the heat and of the medians.", "An element's sites are numbered in the order in which the structure lists them.", "Wavevectors q are in the reciprocal axes of the conventional cell.", "The remaining notes are on the crystal's structure and ground state.", "The gap in r²SCAN is typically 20 to 30% too narrow, by our tests."], "structure": {"cell": {"a": 4.066, "c": 8.283}, "sites": [["Ba", "1a", 0, 0, 0], ["Ba", "1b", 0.5, 0.5, 0.3191], ["Zr", "1a", 0, 0, 0.5948], ["Ti", "1b", 0.5, 0.5, 0.7635], ["N", "1a", 0, 0, 0.3531], ["N", "1b", 0.5, 0.5, 0.9816], ["N", "2c", 0.5, 0, 0.6924]], "relaxed_in": "r²SCAN", "starting_structure": "a calculated one from the Open Quantum Materials Database"}, "values": {"conductivity_W_per_m_K": 6.0, "conductivity_by_axis_W_per_m_K": {"a": 6.7, "b": 6.7, "c": 4.6}, "isotopically_pure_conductivity_W_per_m_K": 6.1, "conductivity_in_100_nm_grains_W_per_m_K": 4.0, "conductivity_by_axis_within_one_100_nm_grain_W_per_m_K": {"a": 4.7, "b": 4.7, "c": 2.6}, "frequency_below_which_heat_is_carried_in_100_nm_grains_cm-1": {"50%": 86, "90%": 417}, "percent_of_heat_by_the_lowest_three_branches_in_100_nm_grains": 46, "lattice_thermal_diffusivity_mm2_per_s": 3.1, "isochoric_heat_capacity_MJ_per_m3_K": 1.96, "heat_carriers": {"median_free_path_nm": 31, "median_speed_km_per_s": 2.5, "median_lifetime_ps": 12, "percent_of_heat_capacity_that_carries_half_the_heat": 1.3}, "frequency_below_which_heat_is_carried_cm-1": {"50%": 57, "90%": 353}, "percent_of_heat_by_frequency_cm-1": {"0 to 50": 44, "50 to 100": 25, "100 to 150": 10, "150 to 200": 3, "200 to 250": 1, "250 to 300": 3, "300 to 350": 3, "350 to 400": 2, "400 to 450": 2, "450 to 500": 2, "over 500": 4}, "percent_of_heat_by_branch": {"1": 27, "2": 18, "3": 17, "4": 3, "5": 6, "6": 2, "7 to 24": 26}, "modes_that_carry_the_most_heat": [{"branch": 1, "at": "q = (1/13, 0, 0)", "equivalent_wavevectors": 4, "frequency_cm-1": 17, "speed_km_per_s": 2.8, "lifetime_ps": 200, "percent_of_heat": 5.0}, {"branch": 3, "at": "q = (1/13, 0, 1/7)", "equivalent_wavevectors": 8, "frequency_cm-1": 43, "speed_km_per_s": 4.9, "lifetime_ps": 28, "percent_of_heat": 3.7}, {"branch": 3, "at": "q = (1/13, 0, 0)", "equivalent_wavevectors": 4, "frequency_cm-1": 34, "speed_km_per_s": 5.1, "lifetime_ps": 36, "percent_of_heat": 3.2}, {"branch": 3, "at": "q = (0, 0, 1/7)", "equivalent_wavevectors": 2, "frequency_cm-1": 28, "speed_km_per_s": 4.8, "lifetime_ps": 72, "percent_of_heat": 2.5}, {"branch": 1, "at": "q = (1/13, 0, 1/7)", "equivalent_wavevectors": 8, "frequency_cm-1": 22, "speed_km_per_s": 2.5, "lifetime_ps": 71, "percent_of_heat": 2.4}, {"branch": 1, "at": "q = (1/13, 1/13, 1/7)", "equivalent_wavevectors": 8, "frequency_cm-1": 24, "speed_km_per_s": 2.3, "lifetime_ps": 78, "percent_of_heat": 2.1}, {"branch": 2, "at": "q = (0, 0, 1/7)", "equivalent_wavevectors": 2, "frequency_cm-1": 14, "speed_km_per_s": 2.5, "lifetime_ps": 230, "percent_of_heat": 2.1}, {"branch": 1, "at": "q = (0, 0, 1/7)", "equivalent_wavevectors": 2, "frequency_cm-1": 14, "speed_km_per_s": 2.5, "lifetime_ps": 230, "percent_of_heat": 2.1}], "heat_capacity_weighted_anharmonic_linewidth_percent_of_frequency": 1.9, "cubic_forces_at_classical_thermal_displacements_percent_of_harmonic": 14, "four_phonon_percent_of_heat_carrying_phonons_scattering": 7, "tunnelling_percent_of_conductivity": 3}, "ground_state": {"method": "r²SCAN", "program": "dft", "energy_above_hull_meV_per_atom": 8, "magnetic_order": "none"}, "notes_on_the_results": {"notes": ["The conductivity would be 7% higher without four-phonon scattering, and 2% lower in the relaxation-time approximation.", "Our own correction for the longest sound waves, which phono3py's mesh samples poorly, gives 12% of the conductivity.", "The grains' walls are taken to scatter every phonon. The conductivity in grains includes 0.19 W/(m K) of tunnelling, which was calculated again with the walls' scattering added to the modes' widths. The values by axis within one grain include tunnelling.", "Tunnelling isn't calculated again for the mean values without four-phonon scattering and with one isotope of each element, but is held at 0.19 W/(m K).", "By the fitted force constants, the lowest optical mode at Γ is 79 cm⁻¹, moving the atoms mostly perpendicular to c, with 95% of its kinetic energy on Ba (61% on Ba2 and 34% on Ba1); and the lowest mode of the waves that double the cell, at Z, is 45 cm⁻¹, moving the atoms mostly perpendicular to c, with 40% of its kinetic energy on Ba (22% on Ba1 and 18% on Ba2), 29% on Zr, 17% on N and 14% on Ti. A mode can be low because its atoms are heavy, so these shares needn't show which atom is held most loosely.", "A separate calculation of its harmonic spectrum, by frozen waves, found no imaginary mode at its own wavevectors."]}, "run_times": {"this_property": ["Drawing of randomly displaced supercells: 1 s on 4 vCPUs (AMD EPYC).", "r²SCAN single point, 126 runs: from 12 s (24 atoms, 12 k-points) to 31 s (40 atoms, 2×2×2 k-mesh) on 4 vCPUs (AMD EPYC), summing to 42 min.", "r²SCAN single point, 18 runs: from 8 s (40 atoms, 12 k-points) to 25 s (40 atoms, 3×3×3 k-mesh) on 16 vCPUs (AMD EPYC), summing to 3.3 min.", "r²SCAN DFPT permittivity and Born charges with their ground state (8 atoms, 192 k-points, further k-points of its own for the field's response): 14 s on 16 vCPUs (AMD EPYC).", "phono3py and FourPhonon, phonon Boltzmann transport with three-phonon scattering and randomly sampled four-phonon processes, after a fit of force constants to given forces (8 atoms, 1,183 three-phonon q-points): 2.7 min on 16 vCPUs (AMD EPYC).", "Together these used 4.5 vCPU-hours."]}}